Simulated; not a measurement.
{"formula": "TbNbO4", "space_group": "C2/c", "property": "electric field gradients and quadrupole couplings", "method": {"name": "r²SCAN", "program": "our DFT code", "known_error": "In our tests on 74 crystals, 83 quadrupole couplings of various elements lay typically 10% from the measured ones, and within 25% four times in five, though small ones can be far off."}, "notes": ["The gradients are for atoms at rest. Vzz is the tensor's principal value of largest size. A coupling is the size of eQVzz/h, for the isotope's tabulated quadrupole moment Q (Stone, IAEA, INDC(NDS)-0833, 2021). A site's number counts its element's sites in the structure's order.", "Any hyperfine field from the 4f moments of Tb is left out.", "The remaining notes are on the crystal's structure and ground state.", "Tb is calculated as trivalent, with its 4f electrons held in the core, so their moment and levels are left out. Its PAW file is pslibrary's, regenerated with an added f projector that was set by agreement with VASP.", "Tb's filled 4f level can really lie above the anions' bands, and narrow the gap greatly.", "The gap in r²SCAN is usually too narrow, unless a real 4f level lies inside it."], "caution": "Some of these results are doubtful; see the notes after them.", "structure": {"cell": {"a": 7.106, "b": 11.018, "c": 5.104, "beta": 131.81}, "sites": [["Tb", "4e", 0, 0.1284, 0.25], ["Nb", "4e", 0, 0.6081, 0.25], ["O", "8f", 0.1593, 0.2898, 0.6612], ["O", "8f", 0.2466, 0.4675, 0.1997]], "relaxed_in": "r²SCAN", "starting_structure": "a calculated one from the Materials Project"}, "values": {"sites": {"Tb": {"Vzz_1e21_V_per_m2": null}, "Nb": {"Vzz_1e21_V_per_m2": -10.0, "asymmetry": 0.46, "Vzz_axis": "at 66° to its shortest bond (to O)", "isotope": "93Nb", "quadrupole_coupling_size_MHz": 77.6, "highest_NQR_line_MHz": 12.7}, "O1": {"Vzz_1e21_V_per_m2": -1.12, "asymmetry": 0.87, "isotope": "17O", "quadrupole_coupling_size_MHz": 0.695, "highest_NQR_line_MHz": 0.188}, "O2": {"Vzz_1e21_V_per_m2": -2.06, "asymmetry": 0.66, "isotope": "17O", "quadrupole_coupling_size_MHz": 1.27, "highest_NQR_line_MHz": 0.357}}}, "ground_state": {"method": "r²SCAN", "program": "our DFT code", "energy_above_hull_meV_per_atom": 0, "magnetic_order_without_4f_moments": "none"}, "notes_on_the_results": {"notes": ["In 10²¹ V/m², Vzz comes out as +5.96 (asymmetry 0.31) at Tb. That isn't given as a value, since the 4f electrons are frozen as a round shell, which leaves out their own gradient.", "By Löwdin's projections, Nb's d orbitals hold 3.08 electrons, and dxy + dx²−y² − (dxz + dyz)/2 − dz² is −0.07, with z along the axis of Vzz. These counts move charge from anions to cations, so they compare only between sites with like neighbours, and to about 0.03 electron. A positive imbalance makes Vzz more positive, but uneven p orbitals, which aren't counted, often outweigh it.", "Where the asymmetry is near 1, Vzz's sign and axis say little."]}, "run_times": {"this_property": ["Our DFT code, r²SCAN single point with electric field gradients (12 atoms, 288 k-points): 19 s on 4 vCPUs (AMD EPYC).", "Our DFT code, r²SCAN single point (12 atoms, 288 k-points): 19 s on 4 vCPUs (AMD EPYC).", "Together these used 2.5 vCPU-minutes."]}}